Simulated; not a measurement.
{"formula": "Ag3In", "space_group": "Pmm2", "property": "plasma frequency and Fermi velocity", "method": {"name": "r²SCAN", "program": "The DFT code and BoltzTraP2 26.3.1", "known_error": "In our tests on 28 metals, its plasma frequencies missed the measured ones by 13% in the median and were mostly too high, most of all in the magnets Fe and FeSn, at 1.7 and 2.6 times the measured."}, "notes": ["BoltzTraP2 interpolated the bands from 440 irreducible k-points. The sums over the Fermi surface are at 300 K, without spin–orbit coupling. The plasma frequency is Drude's, unscreened. All electrons are taken to have one mean free path λ, which isn't calculated. Correlations that make electrons heavier are left out."], "caution": "The crystal's structure or ground state is in some doubt; see the notes after the results.", "structure": {"cell": {"a": 3.125, "b": 4.763, "c": 4.959}, "sites": [["Ag", "1a", 0, 0, 0], ["Ag", "1b", 0, 0.5, 0.3584], ["Ag", "1c", 0.5, 0, 0.4952], ["In", "1d", 0.5, 0.5, 0.8595]], "relaxed_in": "r²SCAN", "starting_structure": "a calculated one from the Alexandria database"}, "values": {"plasma_frequency_eV": 7.72, "rms_fermi_velocity_1e5_m_per_s": 12.5, "resistivity_times_mean_free_path_1e-16_ohm_m2": 10.9, "lowest_plasma_frequency_eV": 7.2, "highest_plasma_frequency_eV": 7.98, "resistivity_times_mean_free_path_along_best_axis_1e-16_ohm_m2": 10.3, "resistivity_times_mean_free_path_along_worst_axis_1e-16_ohm_m2": 12.0}, "ground_state": {"method": "r²SCAN", "program": "dft", "energy_above_hull_meV_per_atom": 23, "magnetic_order": "none"}, "notes_on_the_results": {"notes": ["The plasma frequency is 7.98 eV along a, 7.94 along b and 7.20 along c, with a root mean square of 7.72. On their own k-mesh, these sums have 0.27 states per eV and atom at the Fermi level.", "The resistivity times λ is 10.3 × 10⁻¹⁶ Ω m² along a, 10.5 along b and 12.0 along c, with a harmonic mean of 10.9.", "The remaining notes are on the crystal's structure and ground state.", "The crystal lies 23 meV per atom above another structure of this formula, one built by analogy with a form of Au₃In, in space group Pmmn.", "Another structure of this formula, a measured one (COD 1510013) in space group Pm-3m, lies 10 meV per atom below the crystal."]}, "run_times": {"this_property": ["r²SCAN single point with band energies, 3 runs (4 atoms, 600 k-points): from 23 s (bands at 176 k-points) to 26 s (bands at 320 k-points) on 4 vCPUs (Intel Xeon), summing to 75 s.", "BoltzTraP2, band interpolation and Boltzmann transport, 2 runs (4 atoms, 4 bands): 8 s (176 irreducible k-points) and 9 s (440 irreducible k-points) on 4 vCPUs (AMD EPYC).", "Together these used 6.1 vCPU-minutes."]}}